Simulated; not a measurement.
{"what": "The passage of one CO₂ molecule from the gas through monolayer h-BN with a six-atom hole (one ring) whose 6 rim atoms each carry one H.", "series": ["Gases through monolayer h-BN with a six-atom hole (one ring) whose 6 rim atoms each carry one H (the gas changes)", "CO₂ through openings in monolayer h-BN (the opening changes)", "CO₂ through sheets with a six-atom hole (one ring) whose 6 rim atoms each carry one H (the sheet changes)"], "method": "Plane-wave PAW DFT in VASP 6.6.1, with Gaussian smearing of 0.01 eV, and a correction of the energy for the cell's dipole. Structures, and every value that names no other method, are from r²SCAN+rVV10 on Γ alone, at its own lattice constant. Structures, paths and vibrations are on quicker settings (450 eV, coarser grids and softer datasets), and the values under energies are single points at 500 eV. At each minimum and top the next lower total moment was tried too. So was the next higher, if the free guest and the empty sheet have that much, if moments were opposed, or if the gap for turning a spin was under 1.2 eV. Where a low-lying state had two or more unpaired electrons on separate atoms, one start with those opposed was tried as well. The values of HSE06+D3(BJ), rev-vdW-DF2, RPBE+D3(0) are single points at those structures, from r²SCAN+rVV10's lowest spin state and any of another total within 0.4 eV, and not their own minima or saddles. D3 is added by the library dftd3, with no three-body term. The periodic cell is neutral, with one guest, and the sheet free-standing, with no substrate or field. Spin is collinear, with no spin–orbit coupling. Energies are static, with no zero-point or thermal terms, except where they say so.", "search": "The learned potential PET-MAD-S 1.6 proposed the structures. It relaxed the gas from 36 random places and turns within the sheet, each at a fixed height and within 3.1 Å of the defect's middle, and from ten above it. From 2 of the lowest of those in which the gas and the sheet stayed whole, it pulled the gas out to both sides, which gave 2 whole ways through. r²SCAN+rVV10 followed the lowest from end to end, by our own optimiser: each image was relaxed across the path, with a spring to its proposed place, and the saddles of any highest humps were then converged with no spring. A saddle's order was tested only in the gas's own vibrations. For its well, r²SCAN+rVV10 also relaxed the gas from just over that middle, in two turns. Minima were relaxed in r²SCAN+rVV10 with every atom free and the cell fixed. No way was tried on which the gas comes out in pieces or changes atoms with the sheet, and reactions weren't searched for, so a lower route or minimum may exist.", "lab_check": "This kind missed four of its five marks against measurements, in r²SCAN+rVV10, one of them only for want of two rates. The barriers out of bilayer silica's cage for Ar, Kr and Xe are 1% under, 11% over and 22% over those that we infer from release temperatures on Ru (Zhong et al., Adv. Funct. Mater. 29, 1806583), so their rise from Ar to Xe is 57% too steep. Ten wells on graphene are 19% deeper in all than values scaled from graphite's, and neon's twice as deep. Three wells' heights are within 4%. Of twelve measured limits on rates through perfect sheets, ten are met, and for two we have no rate. We found no measured barrier for a known vacancy, boundary or hole, so those are unchecked.", "known_errors": "The search can miss a lower path or minimum. Eight random cases were searched again, harder and from another seed: seven gave the same within 2 meV, and one a top 16% higher. In cells 1.8 times as large, three cases on graphene and h-BN had tops and wells within 7%. The other functionals are at the main one's lattice constant, so part of their spread is strain. In graphene and h-BN, RPBE gains about 0.8 eV for each Å by which the sheet's bonds lengthen in all, which can be most of a low barrier, and rev-vdW-DF2 a third of that. On the chalcogenides that turns the relaxations' noise into up to 0.01 eV, or all of helium's well. ", "definitions": "Energies count from the free, relaxed gas and the empty sheet, unless they say otherwise. The path runs from above the sheet to below it. A height is that of the gas's centre of mass over the sheet's middle plane, as that lies about the opening. A well is a minimum in which the gas is whole, and none of its atoms lies within 1.2 times their covalent radii's sum of one of the sheet's. A minimum that fails that test counts as bonded, but for a noble gas's. The energy that is simply called the well's is that of the lowest before the path's first hump, or where the faces are alike, of any deeper one after its last, whose mirror image would come first. One within the opening is any between the first and last humps, and can lie outside the sheet. The contacts are the shortest, and the tightest for the atoms' covalent radii, and needn't be whole shells. An element's widening is the mean move, away from the gas and within the sheet's plane, of its atom that is nearest to the gas and any up to 0.3 Å further. A tilt is the angle of the molecule's axis from the upward normal.", "doubts": ["Some of these results are doubtful; see the notes after them."], "empty_sheet": {"cell": "B33N33H6", "lattice_constant_A": 2.498, "faces_are_alike": true, "widest_straight_channel_radius_to_the_nuclei_A": 1.72, "buckling_A": 0.01, "cell_moment_muB": 0, "gap_between_the_cells_levels_at_Γ_eV": {"r²SCAN+rVV10": 4.93, "HSE06+D3(BJ)": 5.62}, "about": "It was relaxed from the lowest form that an earlier search, in our DFT code, had found from starts near the plain cut. One whose atoms have hopped to other sites could be lower.", "largest_move_as_the_opening_relaxed_A": 0.17}, "free_gas": {"bonds_A": ["C–O 1.168", "C–O 1.168"], "moment_muB": 0}, "outcome": "There is no barrier to give, as no path gave a reliable top. On the quicker settings the roughly relaxed images of one rise to about +1.06 eV from the free gas, though they may have skipped a higher point, or lie over a lower way. The search met a minimum in which the gas has bonded to the sheet, 0.71 eV under the free gas in r²SCAN+rVV10, which includes any change in the sheet's own form. The barrier to that wasn't calculated.", "energies": {"well_over_the_free_gas_eV": {"r²SCAN+rVV10": -0.202, "HSE06+D3(BJ)": -0.146, "rev-vdW-DF2": -0.165, "RPBE+D3(0)": -0.181}, "bonded_minimum_over_the_free_gas_eV": {"r²SCAN+rVV10": -0.71, "HSE06+D3(BJ)": -0.65, "rev-vdW-DF2": -0.64, "RPBE+D3(0)": -0.45}}, "agreement": {"well_over_the_free_gas": "The 4 functionals span 0.056 eV (28% of r²SCAN+rVV10's value), and agree on the sign."}, "well": {"height_A": 2.59, "from_the_axis_A": 1.22, "tilt_degrees": 72, "own_bonds_A": ["C–O 1.168", "C–O 1.170"], "closest_contacts_A": ["O to B 3.22", "C to H 2.83", "C to B 3.37", "C to N 3.27", "O to B 3.31", "C to H 2.93"], "bader_charge_e": -0.02, "largest_move_of_a_sheet_atom_A": 0.44, "cell_moment_muB": 0, "gap_between_the_cells_levels_at_Γ_eV": {"r²SCAN+rVV10": 4.88, "HSE06+D3(BJ)": 5.58}}, "bonded_minimum": {"height_A": 1.63, "from_the_axis_A": 1.06, "tilt_degrees": 59, "own_bonds_A": ["C–O 1.202", "C–O 1.353"], "closest_contacts_A": ["O to B 1.42", "C to H 1.10"], "bader_charge_e": -0.94, "largest_move_of_a_sheet_atom_A": 2.83, "sheet_bonds_opened": ["B–H from 1.20 to 2.64 Å"], "cell_moment_muB": 0, "gap_between_the_cells_levels_at_Γ_eV": {"r²SCAN+rVV10": 4.46, "HSE06+D3(BJ)": 5.45}}, "structures": {"about": "Cartesian positions in Å, from r²SCAN+rVV10, of the guest and then of 24 of the sheet's atoms about its way.", "cell": [[14.99, 0.0, 0.0], [-7.495, 12.982, 0.0], [0.0, 0.0, 14.0]], "empty": ["B -1.25 3.61 0.00", "N 0.00 2.95 0.00", "B 2.50 -2.89 0.00", "N 2.55 -1.47 0.00", "B 2.53 1.46 0.01", "N 3.75 0.73 0.00", "B 1.25 3.61 0.00", "N 2.51 2.88 0.00", "B 3.75 -0.72 0.00", "N -3.75 0.73 0.00", "B -2.50 -2.89 0.00", "N -1.24 -3.61 0.00", "B -3.75 -0.72 0.00", "N -2.55 -1.47 -0.01", "B -2.53 1.46 0.00", "N -2.51 2.88 0.00", "B 0.00 -2.92 0.00", "N 1.24 -3.61 0.00", "H 0.00 -1.72 0.00", "H -1.68 -0.97 -0.01", "H -1.49 0.86 0.00", "H 0.00 1.94 0.00", "H 1.49 0.86 0.01", "H 1.68 -0.97 0.01"], "well": ["C 0.40 1.16 2.56", "O 1.30 1.80 2.93", "O -0.51 0.51 2.19", "B -1.25 3.61 -0.14", "N 0.00 2.94 -0.15", "B 2.51 -2.89 0.10", "N 2.55 -1.47 0.11", "B 2.53 1.46 -0.03", "N 3.75 0.73 0.03", "B 1.25 3.61 -0.09", "N 2.51 2.88 -0.07", "B 3.75 -0.72 0.07", "N -3.75 0.73 -0.12", "B -2.50 -2.89 0.04", "N -1.24 -3.61 0.08", "B -3.75 -0.72 -0.05", "N -2.55 -1.47 0.01", "B -2.53 1.46 -0.24", "N -2.51 2.89 -0.16", "B 0.00 -2.92 0.10", "N 1.25 -3.61 0.10", "H 0.00 -1.72 0.12", "H -1.68 -0.96 0.03", "H -1.51 0.86 -0.44", "H -0.01 1.94 -0.24", "H 1.49 0.86 -0.04", "H 1.68 -0.97 0.11"], "bonded_minimum": ["C 0.85 -1.14 1.90", "O 0.93 0.04 2.13", "O 0.01 -1.63 0.97", "B -1.26 3.61 0.01", "N -0.01 2.94 0.00", "B 2.49 -2.89 -0.08", "N 2.53 -1.49 -0.32", "B 2.50 1.47 -0.38", "N 3.73 0.73 -0.34", "B 1.23 3.61 -0.11", "N 2.49 2.89 -0.22", "B 3.74 -0.72 -0.31", "N -3.78 0.73 0.10", "B -2.53 -2.88 0.25", "N -1.26 -3.61 0.31", "B -3.79 -0.72 0.13", "N -2.59 -1.47 0.26", "B -2.55 1.46 0.10", "N -2.53 2.88 0.05", "B 0.00 -2.96 0.48", "N 1.24 -3.60 0.18", "H 1.42 -1.92 2.44", "H -1.73 -0.96 0.38", "H -1.52 0.86 0.14", "H 0.00 1.94 0.08", "H 1.48 0.89 -0.57", "H 1.67 -0.97 -0.41"]}, "notes_on_the_results": {"doubts": ["At the bonded minimum the guest has pulled one of the sheet's atoms from its place."]}, "run_times": ["r²SCAN+rVV10 relaxations of the perfect sheet's unit in VASP, at eight lattice constants (2 atoms): 412 s on 8 vCPUs (AMD EPYC).", "r²SCAN+rVV10 relaxation in VASP, with any trials of other spin states, 7 runs (72 to 75 atoms): 176 to 5,697 s each on 16 vCPUs (AMD EPYC, Intel Xeon).", "r²SCAN+rVV10 relaxation in VASP, with any trials of other spin states (3 atoms): 222 s on 8 vCPUs (AMD EPYC).", "a search for resting places and paths, by the learned potential PET-MAD-S 1.6 (75 atoms): 774 s on 8 vCPUs (AMD EPYC).", "r²SCAN+rVV10 relaxation of one image across its path, in VASP, 75 runs (75 atoms): 141 to 877 s each on 16 vCPUs (AMD EPYC, Intel Xeon).", "r²SCAN+rVV10 search for a saddle in VASP, which didn't settle, 3 runs (75 atoms): 3,096 to 5,793 s each on 16 vCPUs (AMD EPYC, Intel Xeon).", "single points in VASP, with any trials of other spin states, by r²SCAN+rVV10, rev-vdW-DF2, RPBE+D3(0), 3 runs (72 to 75 atoms): 350 to 1,059 s each on 16 vCPUs (AMD EPYC, Intel Xeon).", "single points in VASP, with any trials of other spin states, by r²SCAN+rVV10, HSE06+D3(BJ), 3 runs (72 to 75 atoms): 269 to 344 s each on 32 vCPUs (AMD EPYC, Intel Xeon).", "the guest's vibrations by finite differences, in r²SCAN+rVV10, in VASP (3 atoms): 1,018 s on 8 vCPUs (AMD EPYC).", "single points in VASP, with any trials of other spin states, by r²SCAN+rVV10, rev-vdW-DF2, RPBE+D3(0) (3 atoms): 223 s on 8 vCPUs (Intel Xeon).", "single points in VASP, with any trials of other spin states, by r²SCAN+rVV10, HSE06+D3(BJ) (3 atoms): 136 s on 8 vCPUs (AMD EPYC).", "single points in VASP, with any trials of other spin states, by r²SCAN+rVV10 (3 atoms): 65 s on 8 vCPUs (Intel Xeon)."]}